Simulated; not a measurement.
{"material": "amorphous Zn₀.₆Y₀.₄O₀.₇₃N₀.₃₁ on InGaSb₂", "family": "amorphous insulators on silicon, germanium and other cubic channels", "design": {"channel": "InGaSb2", "host": "Zn", "guest": "Y", "share": 0.4, "nitrogen": 0.3}, "what": "one periodic stack of amorphous Zn₀.₆Y₀.₄O₀.₇₃N₀.₃₁ and InGaSb₂(001), with two interfaces", "formula": "Ga24In24Y40Zn60N34O81Sb40", "method": "A stack is periodic, with two abrupt interfaces on InGaSb₂(001), and has no native oxide, interlayer, hydrogen or fixed charge. Both of the channel's faces end in Ga and In. The insulator has just enough extra anions to take the electrons of the faces' cut bonds. The channel is an unstrained, ordered cell of eight atoms, and not a random alloy. The insulator was melted and quenched between the faces by the learned potential PET-MAD, with every mass set to 25 u, under restraints that keep the channel whole, its back bonds free of anions, the anions apart and the film unpolarised. Then r²SCAN relaxed it for up to about eight steps at one k-point, with the channel's inner planes held, and lined up the two sides by the potentials at their atoms. The insulator's edges are medians over 6 cells of the glass alone, which PET-MAD quenched and r²SCAN relaxed. They are from PBE0 with 1/ε∞ of exact exchange, in one snapshot of PET-MAD's zero-point and 300 K vibrations. The channel's edges are HSE06's at r²SCAN's lattice, with the valence edge raised as spin–orbit coupling raises r²SCAN's. The code is our DFT code, but for the channel's lattice and spin–orbit shift and the glass's ε∞, which are VASP's.", "check_against_measurements": {"summary": "This method failed its check, against internal photoemission from one group on 12 channels and photoemission from seven groups on silicon. Between channels, a change in the insulator's conduction edge over the channel's valence edge was 0.68 eV off (root mean square), where 0.5 was allowed and predicting no change gives 0.70. A change of insulator was 0.69 eV off for electrons, against 0.64, and 0.87 for holes, against 0.92. Without silica, both were about twice as far off as predicting no change. Against internal photoemission, the conduction edges of insulators other than silica lay 0.5 eV too low on silicon, on average, and 0.5 eV too high on germanium. Barriers for holes were 0.7 eV too high on average, and Al₂O₃'s and HfO₂'s on silicon 0.9 to 2.3 eV too high. Nine of the alloy channels weren't compared, SiGe among them. The channel's gap, which the barrier for electrons subtracts, is unchecked, as are the density, the permittivity and the bonds.", "properties": {}}, "caveats": ["The potential feels no long-range field, and it sets where the ions near the interface end up, and so the interface's dipole. Melting eight pairs again in r²SCAN moved their mean barriers by up to 0.7 eV, and the standard errors leave that out.", "A stack has a gap if r²SCAN gives it over 0.3 eV at its one k-point. The others are averaged in, and the mean is unsound if they are the majority.", "By our own rule, a cell is partly crystallised if its cations' strongest Bragg peak is over half a perfect crystal's. Glassy ones have 0.15 to 0.4 of it, and some lie between.", "The hybrid's gaps of these glasses can miss those of real films by about 2 eV either way. Silica's is 9.9 eV against a measured 8.9 (Afanas'ev and Stesmans, 2000)."], "caution": "Some of these results are doubtful; see the notes after them.", "this_stack": {"electron_barrier_ev": 1.336, "hole_barrier_ev": 1.567, "r2scan_gap_at_one_k_point_ev": 1.03}, "mean_of_all_stacks": {"electron_barrier_ev": 1.271, "hole_barrier_ev": 1.633, "percent_with_a_gap": 90.0}, "partly_crystallised": false, "strongest_bragg_peak_of_the_cations": 0.133, "mean_atom_of_the_channel_faces": {"bonds_to_insulator_anions": 2.0, "bonds_to_insulator_cations": 0.188, "bonds_along_the_face": 0.0, "share_with_under_four_bonds": 0.062}, "largest_force_left_ev_angstrom": 0.153, "quench_ps": 14.4, "structure_from_learned_potential": {"lattice_angstrom": [[12.697, 0.0, 0.0], [0.0, 12.697, 0.0], [0.0, 0.0, 38.986]], "sites_fractional": [["Ga", 0.0243, 0.022, 0.4082], ["In", 0.2244, 0.2392, 0.4137], ["Ga", 0.9616, 0.4341, 0.412], ["In", 0.2421, 0.8029, 0.4198], ["Ga", 0.5635, 0.0343, 0.4053], ["In", 0.7424, 0.263, 0.3961], ["Ga", 0.5138, 0.5314, 0.3989], ["In", 0.731, 0.7127, 0.408], ["Sb", 0.1125, 0.3691, 0.3681], ["Sb", 0.3901, 0.1286, 0.374], ["Sb", 0.1125, 0.877, 0.3667], ["Sb", 0.3693, 0.6535, 0.3714], ["Sb", 0.606, 0.3872, 0.3594], ["Sb", 0.8889, 0.1256, 0.3667], ["Sb", 0.6271, 0.8699, 0.367], ["Sb", 0.8924, 0.6109, 0.3722], ["Ga", 0.001, 0.2485, 0.3251], ["In", 0.2566, 0.0038, 0.3286], ["Ga", 0.9964, 0.7447, 0.3276], ["In", 0.2522, 0.5074, 0.3287], ["Ga", 0.4921, 0.2455, 0.3261], ["In", 0.7541, 0.0005, 0.3259], ["Ga", 0.4971, 0.7536, 0.3266], ["In", 0.7575, 0.5071, 0.3255], ["Sb", 0.1164, 0.125, 0.285], ["Sb", 0.3836, 0.375, 0.285], ["Sb", 0.1164, 0.625, 0.285], ["Sb", 0.3836, 0.875, 0.285], ["Sb", 0.6164, 0.125, 0.285], ["Sb", 0.8836, 0.375, 0.285], ["Sb", 0.6164, 0.625, 0.285], ["Sb", 0.8836, 0.875, 0.285], ["Ga", 0.0, 0.0, 0.2443], ["In", 0.25, 0.25, 0.2443], ["Ga", 0.0, 0.5, 0.2443], ["In", 0.25, 0.75, 0.2443], ["Ga", 0.5, 0.0, 0.2443], ["In", 0.75, 0.25, 0.2443], ["Ga", 0.5, 0.5, 0.2443], ["In", 0.75, 0.75, 0.2443], ["Sb", 0.1164, 0.375, 0.2036], ["Sb", 0.3836, 0.125, 0.2036], ["Sb", 0.1164, 0.875, 0.2036], ["Sb", 0.3836, 0.625, 0.2036], ["Sb", 0.6164, 0.375, 0.2036], ["Sb", 0.8836, 0.125, 0.2036], ["Sb", 0.6164, 0.875, 0.2036], ["Sb", 0.8836, 0.625, 0.2036], ["Ga", 0.0, 0.25, 0.1628], ["In", 0.25, 0.0, 0.1628], ["Ga", 0.0, 0.75, 0.1628], ["In", 0.25, 0.5, 0.1628], ["Ga", 0.5, 0.25, 0.1628], ["In", 0.75, 0.0, 0.1628], ["Ga", 0.5, 0.75, 0.1628], ["In", 0.75, 0.5, 0.1628], ["Sb", 0.1164, 0.125, 0.1221], ["Sb", 0.3836, 0.375, 0.1221], ["Sb", 0.1164, 0.625, 0.1221], ["Sb", 0.3836, 0.875, 0.1221], ["Sb", 0.6164, 0.125, 0.1221], ["Sb", 0.8836, 0.375, 0.1221], ["Sb", 0.6164, 0.625, 0.1221], ["Sb", 0.8836, 0.875, 0.1221], ["Ga", 0.0045, 0.9955, 0.0819], ["In", 0.2511, 0.2507, 0.0797], ["Ga", 0.9979, 0.4966, 0.0807], ["In", 0.2557, 0.747, 0.08], ["Ga", 0.4979, 0.001, 0.0798], ["In", 0.755, 0.2471, 0.08], ["Ga", 0.5, 0.4944, 0.0808], ["In", 0.7537, 0.7474, 0.08], ["Sb", 0.1129, 0.3728, 0.0357], ["Sb", 0.3898, 0.1382, 0.0367], ["Sb", 0.1298, 0.8864, 0.039], ["Sb", 0.3838, 0.6139, 0.0378], ["Sb", 0.6188, 0.3718, 0.0386], ["Sb", 0.8868, 0.1111, 0.039], ["Sb", 0.6273, 0.8861, 0.0404], ["Sb", 0.8821, 0.6135, 0.0387], ["Ga", 0.0404, 0.1997, 0.0012], ["In", 0.2415, 0.0433, 0.9927], ["Ga", 0.0141, 0.7413, 0.0056], ["In", 0.2105, 0.5298, 0.9946], ["Ga", 0.537, 0.236, 0.992], ["In", 0.7363, 0.0271, 0.9886], ["Ga", 0.5378, 0.726, 0.0057], ["In", 0.7145, 0.5214, 0.9964], ["Zn", 0.276, 0.8451, 0.5071], ["Zn", 0.6606, 0.3468, 0.9231], ["Y", 0.5752, 0.4848, 0.8446], ["O", 0.998, 0.4469, 0.4579], ["Zn", 0.1657, 0.1768, 0.9229], ["Zn", 0.4848, 0.4499, 0.6962], ["O", 0.6127, 0.6088, 0.4249], ["Y", 0.513, 0.9414, 0.9592], ["O", 0.9769, 0.9564, 0.5904], ["N", 0.4821, 0.0345, 0.9077], ["Zn", 0.1422, 0.4393, 0.4732], ["N", 0.244, 0.0162, 0.5802], ["Y", 0.7879, 0.6873, 0.52], ["Zn", 0.178, 0.0653, 0.6234], ["O", 0.4265, 0.9843, 0.7689], ["Zn", 0.6978, 0.4934, 0.6654], ["Zn", 0.5081, 0.8409, 0.6046], ["N", 0.6714, 0.6085, 0.6918], ["O", 0.6901, 0.2004, 0.9067], ["Zn", 0.181, 0.254, 0.8087], ["O", 0.7261, 0.5468, 0.4934], ["O", 0.1813, 0.7918, 0.5423], ["Zn", 0.3654, 0.6603, 0.7254], ["Zn", 0.0212, 0.3494, 0.6917], ["Y", 0.2823, 0.0737, 0.7513], ["N", 0.7327, 0.629, 0.5731], ["Zn", 0.7744, 0.8669, 0.9053], ["Y", 0.2275, 0.2771, 0.5931], ["Y", 0.4382, 0.0514, 0.6344], ["Zn", 0.0658, 0.946, 0.7673], ["Y", 0.3605, 0.866, 0.8159], ["O", 0.6805, 0.2239, 0.7174], ["Y", 0.3506, 0.4779, 0.6382], ["Zn", 0.1414, 0.5644, 0.7131], ["Zn", 0.2133, 0.4793, 0.5455], ["Y", 0.0132, 0.1034, 0.7033], ["Y", 0.2691, 0.8432, 0.5893], ["O", 0.5336, 0.8906, 0.8211], ["O", 0.8686, 0.0435, 0.7218], ["N", 0.1011, 0.3822, 0.5616], ["N", 0.4624, 0.3524, 0.6568], ["Zn", 0.4145, 0.1754, 0.9013], ["Zn", 0.0683, 0.4258, 0.6131], ["O", 0.7069, 0.6108, 0.8514], ["Zn", 0.2195, 0.0634, 0.852], ["O", 0.5218, 0.301, 0.9485], ["Y", 0.645, 0.7526, 0.8278], ["Y", 0.6656, 0.3248, 0.7654], ["Y", 0.8898, 0.9697, 0.5411], ["Y", 0.3767, 0.4018, 0.9151], ["O", 0.8716, 0.3848, 0.5355], ["Zn", 0.2093, 0.786, 0.8731], ["N", 0.0078, 0.8158, 0.773], ["O", 0.2934, 0.9466, 0.4403], ["Y", 0.5604, 0.5437, 0.4763], ["Zn", 0.2451, 0.2274, 0.5007], ["O", 0.4641, 0.4622, 0.4373], ["O", 0.8444, 0.2265, 0.5933], ["Zn", 0.7913, 0.6984, 0.681], ["N", 0.6394, 0.8203, 0.633], ["N", 0.9523, 0.2417, 0.6695], ["O", 0.1141, 0.8578, 0.941], ["Zn", 0.1283, 0.0533, 0.5506], ["Zn", 0.7719, 0.1205, 0.7478], ["Zn", 0.0311, 0.6042, 0.8472], ["O", 0.4857, 0.9862, 0.5818], ["Y", 0.6769, 0.1749, 0.5792], ["Y", 0.7032, 0.2246, 0.849], ["Zn", 0.5131, 0.66, 0.9393], ["O", 0.5066, 0.1953, 0.7689], ["Zn", 0.396, 0.6421, 0.8785], ["O", 0.1254, 0.1141, 0.4256], ["Y", 0.9745, 0.2554, 0.5562], ["N", 0.1774, 0.5527, 0.5044], ["Y", 0.9988, 0.8634, 0.6346], ["O", 0.4197, 0.435, 0.8159], ["O", 0.6457, 0.0073, 0.738], ["N", 0.9241, 0.9041, 0.9033], ["O", 0.607, 0.3353, 0.8173], ["N", 0.2418, 0.3212, 0.4627], ["Zn", 0.8618, 0.333, 0.6402], ["Zn", 0.8306, 0.1486, 0.9138], ["Zn", 0.2086, 0.3528, 0.7372], ["Zn", 0.2028, 0.5844, 0.9066], ["Y", 0.7074, 0.5752, 0.9089], ["O", 0.6372, 0.7996, 0.5145], ["Y", 0.3765, 0.0666, 0.5428], ["Zn", 0.3426, 0.9632, 0.904], ["Y", 0.6748, 0.1232, 0.4766], ["N", 0.0845, 0.4362, 0.724], ["O", 0.1148, 0.5896, 0.8009], ["Zn", 0.5863, 0.6453, 0.5835], ["Zn", 0.9997, 0.4837, 0.5447], ["O", 0.922, 0.8179, 0.5125], ["O", 0.8573, 0.085, 0.9555], ["Zn", 0.6674, 0.874, 0.4713], ["O", 0.2867, 0.1533, 0.814], ["Y", 0.2756, 0.8335, 0.6786], ["O", 0.3298, 0.7055, 0.8371], ["O", 0.8336, 0.3718, 0.4239], ["O", 0.9208, 0.8101, 0.9748], ["O", 0.1216, 0.15, 0.8761], ["O", 0.997, 0.1022, 0.532], ["O", 0.5607, 0.6145, 0.7982], ["O", 0.7574, 0.476, 0.7717], ["N", 0.1022, 0.6744, 0.8822], ["Zn", 0.8116, 0.5812, 0.8102], ["Y", 0.5788, 0.0371, 0.7914], ["Y", 0.7685, 0.4492, 0.5781], ["O", 0.0363, 0.2835, 0.8127], ["N", 0.4099, 0.912, 0.5133], ["Zn", 0.9974, 0.2055, 0.8513], ["N", 0.5196, 0.5739, 0.8994], ["Zn", 0.76, 0.7623, 0.9657], ["Zn", 0.2986, 0.6239, 0.4903], ["O", 0.3815, 0.8809, 0.6353], ["O", 0.779, 0.7862, 0.4536], ["Y", 0.0348, 0.4387, 0.7874], ["O", 0.7276, 0.1695, 0.7905], ["Zn", 0.753, 0.7262, 0.6116], ["Zn", 0.9155, 0.0119, 0.8732], ["O", 0.1904, 0.6979, 0.7132], ["Y", 0.1571, 0.7328, 0.7705], ["O", 0.1647, 0.8132, 0.6328], ["Zn", 0.8895, 0.8865, 0.4672], ["Y", 0.752, 0.942, 0.6972], ["Zn", 0.562, 0.4177, 0.6156], ["Zn", 0.7264, 0.9362, 0.615], ["Zn", 0.3996, 0.5977, 0.5768], ["Zn", 0.9135, 0.5902, 0.6285], ["O", 0.945, 0.6072, 0.5276], ["O", 0.5638, 0.1185, 0.8404], ["O", 0.5941, 0.1394, 0.6248], ["N", 0.5867, 0.0988, 0.9795], ["N", 0.7104, 0.404, 0.8775], ["Zn", 0.5845, 0.1353, 0.9312], ["O", 0.232, 0.8841, 0.7794], ["Zn", 0.455, 0.5199, 0.7748], ["O", 0.7693, 0.9873, 0.4926], ["N", 0.7445, 0.006, 0.5724], ["Zn", 0.4291, 0.8956, 0.731], ["O", 0.4409, 0.6525, 0.4924], ["Y", 0.2564, 0.7862, 0.9587], ["O", 0.2109, 0.7542, 0.4706], ["Zn", 0.1714, 0.0212, 0.4625], ["O", 0.4579, 0.3014, 0.8758], ["Zn", 0.5518, 0.1239, 0.7257], ["O", 0.6745, 0.871, 0.8699], ["Y", 0.4464, 0.2594, 0.8225], ["N", 0.5766, 0.1305, 0.5266], ["O", 0.0807, 0.1805, 0.5973], ["O", 0.205, 0.392, 0.7885], ["O", 0.6543, 0.1408, 0.42], ["N", 0.6406, 0.661, 0.9761], ["Zn", 0.4205, 0.9466, 0.4658], ["O", 0.3244, 0.6015, 0.7674], ["N", 0.7093, 0.3802, 0.6363], ["O", 0.8411, 0.9753, 0.6494], ["O", 0.8144, 0.7049, 0.9205], ["O", 0.485, 0.3925, 0.5029], ["Y", 0.6096, 0.2496, 0.6661], ["O", 0.6242, 0.3488, 0.5672], ["O", 0.2601, 0.5036, 0.9453], ["O", 0.1964, 0.3968, 0.6346], ["N", 0.924, 0.4568, 0.6123], ["O", 0.7608, 0.71, 0.7859], ["N", 0.1089, 0.1209, 0.9668], ["O", 0.2976, 0.9749, 0.7062], ["O", 0.2969, 0.5031, 0.8754], ["O", 0.4533, 0.7736, 0.9669], ["Zn", 0.8366, 0.4404, 0.8589], ["O", 0.6902, 0.8996, 0.9514], ["N", 0.3047, 0.2466, 0.7254], ["Zn", 0.4086, 0.379, 0.5444], ["Y", 0.5334, 0.6892, 0.6643], ["O", 0.3251, 0.2425, 0.5446], ["O", 0.7119, 0.2876, 0.4861], ["N", 0.333, 0.4636, 0.5761], ["N", 0.9298, 0.5072, 0.8303], ["O", 0.4815, 0.1278, 0.6837], ["N", 0.5303, 0.4299, 0.742], ["O", 0.734, 0.4558, 0.9488], ["Y", 0.8266, 0.4135, 0.4811], ["O", 0.3048, 0.723, 0.9115], ["Zn", 0.5666, 0.9794, 0.8683], ["O", 0.0657, 0.0232, 0.6563], ["Y", 0.2756, 0.5342, 0.8194], ["O", 0.3908, 0.5684, 0.6842], ["Y", 0.6069, 0.9577, 0.5411], ["Zn", 0.5905, 0.2881, 0.5196], ["Y", 0.9877, 0.7486, 0.9196], ["Y", 0.0727, 0.7105, 0.5095], ["Zn", 0.3568, 0.2386, 0.6772], ["Zn", 0.3794, 0.3776, 0.4647], ["O", 0.125, 0.6713, 0.9811], ["Y", 0.6638, 0.5983, 0.7516], ["O", 0.2964, 0.2471, 0.9208], ["N", 0.4482, 0.7377, 0.5713], ["N", 0.508, 0.5636, 0.6186], ["O", 0.3023, 0.1655, 0.6348], ["Y", 0.9339, 0.1045, 0.6228], ["O", 0.2246, 0.0782, 0.5054], ["O", 0.0123, 0.9526, 0.45], ["Zn", 0.477, 0.77, 0.5228], ["N", 0.2726, 0.9273, 0.863], ["O", 0.7949, 0.7972, 0.7183], ["N", 0.4361, 0.7758, 0.7043], ["Y", 0.9899, 0.9698, 0.9542], ["O", 0.327, 0.9513, 0.9555], ["N", 0.8685, 0.1486, 0.8656], ["O", 0.5633, 0.9757, 0.4513], ["Zn", 0.4296, 0.311, 0.7427], ["N", 0.8821, 0.7238, 0.6418], ["Zn", 0.8728, 0.7865, 0.7607], ["O", 0.1076, 0.0755, 0.7496]]}, "structure_after_r2scan": {"lattice_angstrom": [[12.697, 0.0, 0.0], [0.0, 12.697, 0.0], [0.0, 0.0, 38.986]], "sites_fractional": [["Ga", 0.0231, 0.0237, 0.408], ["In", 0.225, 0.2382, 0.413], ["Ga", 0.9606, 0.4374, 0.4115], ["In", 0.2443, 0.8012, 0.4192], ["Ga", 0.5628, 0.0344, 0.4057], ["In", 0.7397, 0.2662, 0.3975], ["Ga", 0.5138, 0.533, 0.3989], ["In", 0.7304, 0.7138, 0.4086], ["Sb", 0.1109, 0.3684, 0.368], ["Sb", 0.3908, 0.1301, 0.3741], ["Sb", 0.1106, 0.877, 0.367], ["Sb", 0.3701, 0.6554, 0.3713], ["Sb", 0.6047, 0.3875, 0.3596], ["Sb", 0.8867, 0.1297, 0.3675], ["Sb", 0.6264, 0.8704, 0.3674], ["Sb", 0.8919, 0.6135, 0.3721], ["Ga", 0.0003, 0.2483, 0.3249], ["In", 0.2566, 0.0033, 0.3292], ["Ga", 0.9966, 0.745, 0.3272], ["In", 0.2514, 0.5072, 0.3294], ["Ga", 0.4924, 0.2457, 0.3257], ["In", 0.7549, 0.0007, 0.3264], ["Ga", 0.498, 0.7547, 0.3263], ["In", 0.7575, 0.5068, 0.3257], ["Sb", 0.1164, 0.125, 0.285], ["Sb", 0.3836, 0.375, 0.285], ["Sb", 0.1164, 0.625, 0.285], ["Sb", 0.3836, 0.875, 0.285], ["Sb", 0.6164, 0.125, 0.285], ["Sb", 0.8836, 0.375, 0.285], ["Sb", 0.6164, 0.625, 0.285], ["Sb", 0.8836, 0.875, 0.285], ["Ga", 0.0, 0.0, 0.2443], ["In", 0.25, 0.25, 0.2443], ["Ga", 0.0, 0.5, 0.2443], ["In", 0.25, 0.75, 0.2443], ["Ga", 0.5, 0.0, 0.2443], ["In", 0.75, 0.25, 0.2443], ["Ga", 0.5, 0.5, 0.2443], ["In", 0.75, 0.75, 0.2443], ["Sb", 0.1164, 0.375, 0.2036], ["Sb", 0.3836, 0.125, 0.2036], ["Sb", 0.1164, 0.875, 0.2036], ["Sb", 0.3836, 0.625, 0.2036], ["Sb", 0.6164, 0.375, 0.2036], ["Sb", 0.8836, 0.125, 0.2036], ["Sb", 0.6164, 0.875, 0.2036], ["Sb", 0.8836, 0.625, 0.2036], ["Ga", 0.0, 0.25, 0.1628], ["In", 0.25, 0.0, 0.1628], ["Ga", 0.0, 0.75, 0.1628], ["In", 0.25, 0.5, 0.1628], ["Ga", 0.5, 0.25, 0.1628], ["In", 0.75, 0.0, 0.1628], ["Ga", 0.5, 0.75, 0.1628], ["In", 0.75, 0.5, 0.1628], ["Sb", 0.1164, 0.125, 0.1221], ["Sb", 0.3836, 0.375, 0.1221], ["Sb", 0.1164, 0.625, 0.1221], ["Sb", 0.3836, 0.875, 0.1221], ["Sb", 0.6164, 0.125, 0.1221], ["Sb", 0.8836, 0.375, 0.1221], ["Sb", 0.6164, 0.625, 0.1221], ["Sb", 0.8836, 0.875, 0.1221], ["Ga", 0.0032, 0.9968, 0.082], ["In", 0.2491, 0.2526, 0.0794], ["Ga", 0.9973, 0.4963, 0.0805], ["In", 0.2552, 0.748, 0.0801], ["Ga", 0.4965, 0.0025, 0.0799], ["In", 0.7543, 0.2484, 0.08], ["Ga", 0.4993, 0.4938, 0.0808], ["In", 0.7534, 0.7479, 0.0802], ["Sb", 0.1095, 0.3724, 0.0355], ["Sb", 0.3859, 0.1371, 0.0367], ["Sb", 0.128, 0.8866, 0.0396], ["Sb", 0.3821, 0.6139, 0.0385], ["Sb", 0.6162, 0.371, 0.0387], ["Sb", 0.8811, 0.1083, 0.0392], ["Sb", 0.6252, 0.8861, 0.041], ["Sb", 0.8803, 0.6136, 0.0388], ["Ga", 0.0347, 0.1966, 0.0017], ["In", 0.2363, 0.0406, 0.993], ["Ga", 0.0128, 0.7424, 0.006], ["In", 0.21, 0.5294, 0.9955], ["Ga", 0.5304, 0.2343, 0.9926], ["In", 0.73, 0.0277, 0.9883], ["Ga", 0.5338, 0.7277, 0.0066], ["In", 0.7122, 0.5216, 0.9967], ["Zn", 0.2748, 0.8451, 0.5067], ["Zn", 0.6612, 0.3468, 0.9233], ["Y", 0.5746, 0.4908, 0.8434], ["O", 0.9986, 0.4472, 0.4572], ["Zn", 0.1578, 0.1719, 0.9232], ["Zn", 0.4898, 0.4509, 0.6955], ["O", 0.612, 0.6101, 0.4248], ["Y", 0.5091, 0.942, 0.9581], ["O", 0.9726, 0.9522, 0.5919], ["N", 0.475, 0.0331, 0.9075], ["Zn", 0.1425, 0.4373, 0.4727], ["N", 0.2428, 0.015, 0.5801], ["Y", 0.7882, 0.6874, 0.5192], ["Zn", 0.1749, 0.0659, 0.6229], ["O", 0.4181, 0.9805, 0.7702], ["Zn", 0.6911, 0.4903, 0.6647], ["Zn", 0.5082, 0.8404, 0.6048], ["N", 0.6629, 0.6042, 0.6914], ["O", 0.683, 0.2001, 0.907], ["Zn", 0.1758, 0.2516, 0.8086], ["O", 0.7255, 0.5466, 0.4932], ["O", 0.1809, 0.7902, 0.5418], ["Zn", 0.3607, 0.6553, 0.7241], ["Zn", 0.0137, 0.3453, 0.6922], ["Y", 0.2864, 0.083, 0.75], ["N", 0.735, 0.6302, 0.5731], ["Zn", 0.7713, 0.8685, 0.907], ["Y", 0.2268, 0.2785, 0.5934], ["Y", 0.4364, 0.0511, 0.6349], ["Zn", 0.083, 0.935, 0.7628], ["Y", 0.3568, 0.8621, 0.816], ["O", 0.6756, 0.2287, 0.7181], ["Y", 0.3504, 0.4764, 0.6381], ["Zn", 0.1351, 0.5586, 0.7095], ["Zn", 0.2135, 0.4771, 0.5454], ["Y", 0.0073, 0.0963, 0.7047], ["Y", 0.2695, 0.8422, 0.5887], ["O", 0.5295, 0.8931, 0.8222], ["O", 0.8634, 0.0364, 0.7247], ["N", 0.099, 0.3821, 0.5615], ["N", 0.4625, 0.352, 0.6562], ["Zn", 0.4021, 0.1688, 0.8997], ["Zn", 0.0667, 0.4284, 0.612], ["O", 0.7057, 0.6133, 0.8517], ["Zn", 0.216, 0.0618, 0.8514], ["O", 0.5172, 0.3009, 0.9492], ["Y", 0.6446, 0.7586, 0.8299], ["Y", 0.6633, 0.3363, 0.7652], ["Y", 0.8906, 0.967, 0.5424], ["Y", 0.3693, 0.3944, 0.9163], ["O", 0.8713, 0.3829, 0.5357], ["Zn", 0.2071, 0.7815, 0.8728], ["N", 0.0132, 0.8076, 0.761], ["O", 0.2944, 0.945, 0.4395], ["Y", 0.5599, 0.5433, 0.4764], ["Zn", 0.2458, 0.2265, 0.5002], ["O", 0.4669, 0.4609, 0.4368], ["O", 0.8438, 0.2254, 0.5944], ["Zn", 0.783, 0.6939, 0.6803], ["N", 0.6381, 0.8187, 0.6341], ["N", 0.9457, 0.2354, 0.6708], ["O", 0.109, 0.8562, 0.9431], ["Zn", 0.13, 0.0521, 0.5498], ["Zn", 0.7648, 0.1224, 0.7478], ["Zn", 0.0277, 0.5997, 0.8486], ["O", 0.4849, 0.9853, 0.5818], ["Y", 0.6768, 0.1745, 0.5798], ["Y", 0.6972, 0.2247, 0.8486], ["Zn", 0.5153, 0.6613, 0.9404], ["O", 0.4902, 0.1911, 0.7685], ["Zn", 0.3934, 0.6403, 0.8802], ["O", 0.1261, 0.1136, 0.4248], ["Y", 0.9737, 0.254, 0.5574], ["N", 0.1773, 0.551, 0.504], ["Y", 0.0003, 0.8613, 0.6362], ["O", 0.4213, 0.4422, 0.816], ["O", 0.6401, 0.0094, 0.7378], ["N", 0.9214, 0.9063, 0.904], ["O", 0.6027, 0.338, 0.817], ["N", 0.2426, 0.3194, 0.4619], ["Zn", 0.8587, 0.3301, 0.6408], ["Zn", 0.8242, 0.1504, 0.9143], ["Zn", 0.2024, 0.3549, 0.737], ["Zn", 0.1995, 0.582, 0.9072], ["Y", 0.7054, 0.5749, 0.9087], ["O", 0.6364, 0.8003, 0.5145], ["Y", 0.3758, 0.0653, 0.5428], ["Zn", 0.334, 0.9623, 0.9043], ["Y", 0.6757, 0.1222, 0.4765], ["N", 0.0746, 0.4353, 0.7246], ["O", 0.1133, 0.5881, 0.8025], ["Zn", 0.5874, 0.6468, 0.5835], ["Zn", 0.9999, 0.4818, 0.5425], ["O", 0.9233, 0.8172, 0.5129], ["O", 0.8523, 0.0882, 0.9565], ["Zn", 0.668, 0.8736, 0.4714], ["O", 0.2825, 0.1521, 0.8134], ["Y", 0.2747, 0.8324, 0.6783], ["O", 0.3273, 0.7028, 0.8384], ["O", 0.8329, 0.3759, 0.4235], ["O", 0.9165, 0.8088, 0.9758], ["O", 0.1177, 0.1491, 0.8758], ["O", 0.9963, 0.1002, 0.5337], ["O", 0.5617, 0.6259, 0.7968], ["O", 0.7504, 0.4903, 0.7715], ["N", 0.0981, 0.673, 0.8831], ["Zn", 0.8087, 0.5838, 0.8113], ["Y", 0.5696, 0.0392, 0.791], ["Y", 0.7685, 0.4496, 0.5783], ["O", 0.0318, 0.2835, 0.8126], ["N", 0.4091, 0.9117, 0.513], ["Zn", 0.9924, 0.2046, 0.851], ["N", 0.5217, 0.5799, 0.8994], ["Zn", 0.7578, 0.7612, 0.9668], ["Zn", 0.2987, 0.6224, 0.4903], ["O", 0.3808, 0.8798, 0.6353], ["O", 0.78, 0.7857, 0.4542], ["Y", 0.0336, 0.4388, 0.7879], ["O", 0.72, 0.1749, 0.7903], ["Zn", 0.7537, 0.7273, 0.612], ["Zn", 0.9094, 0.0158, 0.8746], ["O", 0.1945, 0.6882, 0.7099], ["Y", 0.1595, 0.7206, 0.768], ["O", 0.1649, 0.8098, 0.6322], ["Zn", 0.8897, 0.8884, 0.4679], ["Y", 0.7484, 0.9346, 0.7001], ["Zn", 0.5602, 0.4157, 0.6144], ["Zn", 0.7248, 0.9367, 0.6166], ["Zn", 0.4014, 0.5954, 0.5769], ["Zn", 0.9131, 0.5898, 0.6304], ["O", 0.9444, 0.6045, 0.5249], ["O", 0.5577, 0.1208, 0.8401], ["O", 0.5934, 0.1366, 0.625], ["N", 0.5801, 0.0982, 0.9794], ["N", 0.7054, 0.4053, 0.8775], ["Zn", 0.5722, 0.1411, 0.9311], ["O", 0.2277, 0.8714, 0.7796], ["Zn", 0.4569, 0.528, 0.774], ["O", 0.7701, 0.9863, 0.4932], ["N", 0.7443, 0.0054, 0.5734], ["Zn", 0.4209, 0.8934, 0.7318], ["O", 0.4404, 0.6525, 0.4922], ["Y", 0.2531, 0.7844, 0.9595], ["O", 0.2101, 0.7541, 0.4699], ["Zn", 0.1705, 0.0192, 0.4617], ["O", 0.4428, 0.2955, 0.8755], ["Zn", 0.5493, 0.1295, 0.7258], ["O", 0.6711, 0.8749, 0.8715], ["Y", 0.4412, 0.2638, 0.8218], ["N", 0.5776, 0.1303, 0.5264], ["O", 0.0793, 0.1815, 0.5988], ["O", 0.2045, 0.3898, 0.7888], ["O", 0.6511, 0.1426, 0.4202], ["N", 0.6374, 0.662, 0.9777], ["Zn", 0.4209, 0.9462, 0.4656], ["O", 0.3204, 0.6047, 0.768], ["N", 0.7062, 0.3774, 0.6355], ["O", 0.8377, 0.9744, 0.6524], ["O", 0.8109, 0.7055, 0.9212], ["O", 0.4848, 0.3919, 0.5024], ["Y", 0.6079, 0.2488, 0.6659], ["O", 0.6239, 0.3481, 0.5669], ["O", 0.2551, 0.4994, 0.9462], ["O", 0.1945, 0.3989, 0.6344], ["N", 0.9213, 0.4563, 0.614], ["O", 0.7663, 0.7226, 0.79], ["N", 0.1032, 0.1174, 0.9677], ["O", 0.2956, 0.9728, 0.7069], ["O", 0.2957, 0.5007, 0.8765], ["O", 0.4505, 0.7743, 0.9678], ["Zn", 0.8327, 0.438, 0.8589], ["O", 0.6868, 0.8989, 0.9525], ["N", 0.298, 0.25, 0.7235], ["Zn", 0.4084, 0.3782, 0.544], ["Y", 0.5286, 0.6884, 0.6641], ["O", 0.3243, 0.2413, 0.5443], ["O", 0.7133, 0.2872, 0.4848], ["N", 0.333, 0.4611, 0.5762], ["N", 0.9263, 0.505, 0.8305], ["O", 0.478, 0.1298, 0.6837], ["N", 0.5228, 0.4279, 0.7424], ["O", 0.7334, 0.4551, 0.9493], ["Y", 0.8277, 0.4147, 0.4811], ["O", 0.3002, 0.7209, 0.9124], ["Zn", 0.5602, 0.9812, 0.8681], ["O", 0.0638, 0.0204, 0.657], ["Y", 0.2754, 0.5341, 0.8202], ["O", 0.3926, 0.5672, 0.6833], ["Y", 0.6075, 0.9582, 0.5413], ["Zn", 0.5918, 0.2881, 0.519], ["Y", 0.9841, 0.7502, 0.9195], ["Y", 0.0732, 0.7094, 0.5083], ["Zn", 0.3546, 0.2416, 0.6761], ["Zn", 0.3798, 0.3778, 0.4638], ["O", 0.1249, 0.6704, 0.983], ["Y", 0.6707, 0.6254, 0.7511], ["O", 0.29, 0.2407, 0.9234], ["N", 0.4464, 0.7377, 0.5715], ["N", 0.5085, 0.5629, 0.6179], ["O", 0.3024, 0.1665, 0.6337], ["Y", 0.9315, 0.1016, 0.6239], ["O", 0.2234, 0.0774, 0.5046], ["O", 0.0118, 0.9549, 0.4498], ["Zn", 0.4764, 0.7703, 0.523], ["N", 0.2672, 0.9242, 0.8627], ["O", 0.7666, 0.7793, 0.7222], ["N", 0.4342, 0.7744, 0.705], ["Y", 0.9837, 0.9694, 0.9551], ["O", 0.3219, 0.9503, 0.9563], ["N", 0.8623, 0.1516, 0.8659], ["O", 0.5644, 0.9758, 0.4513], ["Zn", 0.4208, 0.3154, 0.742], ["N", 0.881, 0.7243, 0.6438], ["Zn", 0.8724, 0.7858, 0.7605], ["O", 0.1121, 0.0736, 0.7487]]}, "definitions": "The barrier for holes is the channel's valence edge less the insulator's, and that for electrons is the insulator's conduction edge less the channel's. By our own rule, the glass's valence edge passes over one filled level for every 20 anions, which in oxides usually puts it 0.2 to 0.7 eV under the highest, and with nitrogen can put it further. Its conduction edge passes over up to as many empty levels that are spread over fewer than ten atoms.", "notes_on_the_results": {"caveats": ["The channel has next to no gap in this calculation, and any that the real one has would lower the barrier for electrons."]}, "run_times": ["r²SCAN and HSE06 on the channel's crystal in our DFT code (8 atoms): 296 s on 16 vCPUs (Intel Xeon).", "melt, quench and vibrations of the glass with PET-MAD, 6 runs (123 atoms): 1,977 to 2,168 s each on 4 vCPUs (AMD EPYC).", "r²SCAN relaxation of the glass in our DFT code, 6 runs (123 atoms): 264 to 747 s each on 16 vCPUs (AMD EPYC, Intel Xeon).", "levels of the glass in our DFT code, once with HSE06 and twice with dielectric-dependent PBE0, 6 runs (123 atoms): 520 to 1,004 s each on 16 vCPUs (AMD EPYC, Intel Xeon).", "melt and quench of the insulator on the channel with PET-MAD, 10 runs (303 atoms): 586 to 1,377 s each on 16 vCPUs (AMD EPYC, Intel Xeon).", "r²SCAN relaxation of the stack in our DFT code, 10 runs (303 atoms): 472 to 1,339 s each on 16 vCPUs (AMD EPYC, Intel Xeon)."]}